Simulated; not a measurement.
{"formula": "Sr2RhIr3Sn4", "space_group": "P-4m2", "property": "band gap", "method": {"name": "HSE06, without phonons or spin–orbit coupling", "program": "dft", "known_error": "In our tests HSE06 closed several narrow gaps, of up to 0.3 eV, and an optical one of 0.75 eV. A zero can also be false where the real crystal has a lower symmetry."}, "values": {"band_gap_eV": 0.0, "band_gap_with_spin_orbit_eV": null}, "structure": {"cell": {"a": 4.528, "c": 10.85}, "sites": [["Sr", "2g", 0, 0.5, 0.2448], ["Rh", "1a", 0, 0, 0], ["Ir", "1b", 0.5, 0.5, 0], ["Ir", "2g", 0, 0.5, 0.6308], ["Sn", "1c", 0.5, 0.5, 0.5], ["Sn", "1d", 0, 0, 0.5], ["Sn", "2g", 0, 0.5, 0.8745]], "relaxed_in": "r²SCAN", "starting_structure": "a calculated one from the Alexandria database"}, "ground_state": {"method": "r²SCAN", "program": "dft", "energy_above_hull_meV_per_atom": 0, "band_gap_eV": 0.0, "band_gap_with_spin_orbit_eV": 0.0, "magnetic_order": "none"}, "notes_on_the_results": {"notes": ["HSE06 with spin–orbit coupling wasn't run, since so plain a metal would have no gap with it either."]}, "run_times": {"this_property": ["HSE06 single point with band energies (10 atoms, 72 k-points, bands at 8 k-points): 38 s on 16 vCPUs (AMD EPYC)."]}}